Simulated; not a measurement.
{"formula": "Sr2LaTa3O11", "space_group": "Immm", "property": "vacancy", "of": {"defect": "Sr vacancy", "charge": 0}, "method": {"name": "r²SCAN supercell, relaxed in a fixed cell", "program": "dft", "known_error": "In 25 pure metals the vacancy's energy was 0.3 eV from the measured one on average and up to 1.1 eV off, and five vacancies other than O's in compounds with a gap were 0.2 to 1.1 eV too low; no alloy or metallic compound was checked, and of magnetic compounds only two oxides, whose O vacancies were 0.3 and 0.9 eV too high."}, "notes": ["Only the neutral defect was calculated, though in a crystal with a gap a charged one may cost less.", "The values leave out spin–orbit coupling.", "The remaining notes are on the crystal's structure and ground state.", "In a wide-gap oxide of Ti, V, Nb, Ta, Mo or W, the gap in r²SCAN is typically 0 to 15% below the measured edge of absorption, by our tests."], "caution": "Some of these results are doubtful; see the notes after them.", "values": {"formation_energy_with_its_atom_put_in_its_element_eV": null, "element_as": null, "change_of_net_moment_muB": null}, "structure": {"cell": {"a": 3.956, "b": 5.705, "c": 21.598}, "sites": [["Sr", "4i", 0, 0, 0.2962], ["La", "2b", 0, 0.5, 0.5], ["Ta", "2d", 0.5, 0, 0.5], ["Ta", "4i", 0, 0, 0.1356], ["O", "2c", 0.5, 0.5, 0], ["O", "4j", 0.5, 0, 0.1207], ["O", "8l", 0, 0.2366, 0.0596], ["O", "8l", 0, 0.2376, 0.1948]], "relaxed_in": "r²SCAN", "starting_structure": "a calculated one from the Materials Project"}, "ground_state": {"method": "r²SCAN", "program": "dft", "energy_above_hull_meV_per_atom": 24, "magnetic_order": "none"}, "notes_on_the_results": {"notes": ["Those differ slightly, which adds to the error of any difference between the runs, and can by itself fail a check.", "Its energy isn't settled. Of the 63 atoms over 5.2 Å away, it moves 1 by more than the 0.5 Å that is allowed. The largest such move is O's 0.73 Å, so the supercell may be too small for it, or the crystal unstable. In a supercell of 102 atoms that repeats every 11.9 Å, the calculation gave 10.58 eV for the vacancy, against fcc Sr (space group Fm-3m, ferromagnetic in r²SCAN, unlike the real metal; the moments lower that metal by about 8 meV per Sr atom). A lone vacancy's energy in this crystal may be very different, so nothing here counts as a value. A learned potential (PET-OMat) gave DFT its first guess. Four further starting structures for DFT had a new bond between two of the vacancy's anions. One of those gave the lowest form."]}, "run_times": {"this_property": ["The learned potential PET-OMat, relaxations of a supercell with a vacancy (101 atoms, 1 defect position): 2.4 min on 16 vCPUs (AMD EPYC).", "r²SCAN relaxation in a fixed cell, 9 runs (8 k-points): from 71 s (101 atoms, 12 steps) to 8.8 min (101 atoms, spin-polarised, 18 steps) on 16 vCPUs, summing to 33 min.", "r²SCAN single point, 17 runs: from 52 s (102 atoms, 12 k-points) to 3.0 min (101 atoms, 8 k-points, spin-polarised) on 16 vCPUs (Intel Xeon), summing to 30 min.", "r²SCAN single point, 2 runs (17 atoms): 19 s (48 k-points) and 36 s (72 k-points) on 4 vCPUs (Intel Xeon).", "r²SCAN single point, 4 runs (101 atoms, 8 k-points, spin-polarised): 6.3 to 12 min each on 16 vCPUs (Intel Xeon), summing to 35 min.", "Together these used 27 vCPU-hours.", "Its runs, timed or not, include those on the perfect crystal, but not any shared ones behind its element's energy."]}}